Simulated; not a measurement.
{"formula": "La2Ni2In", "space_group": "P4/mbm", "property": "electron–phonon coupling and superconductivity", "method": {"name": "Harmonic phonons and their coupling to the electrons by linear response in r²SCAN, without spin–orbit coupling, and then the isotropic Eliashberg equations, with an assumed μ* of 0.13, the conventional value (arXiv:cond-mat/9604124), which we take at the phonons' root mean square energy", "program": "dft", "known_error": "In our tests on 39 superconductors it gave 0.3 to 5.5 times the measured transition temperature, and typically 1.3 times, on 20 its λ was typically 1.5 times the value inferred from experiment, and a few metals that hardly superconduct, or don't, got transitions of up to 12 K."}, "notes": ["The mesh of phonons stands for a supercell 13 Å wide. The electrons' smearing of 0.4 eV, with which the phonons were calculated, can hide a weak charge-density wave. For the sums over the Fermi surface, the phonons and their coupling were interpolated onto a much denser mesh.", "In our test, V and two compounds of Ni got three to five times their measured transitions, and other crystals that are rich in V, Cr or Ni may too.", "Our own script gets the gap at 0 K, which is Δ and not 2Δ, from the isotropic transition by Mitrović's fit, the coherence length from that gap, and the penetration depth from λ and the plasma energy, as means over directions for a crystal without defects.", "The remaining notes are on the crystal's structure and ground state.", "A real form can lie above another if it is made at high pressure or temperature. DFT can also misrank two forms, as r²SCAN puts rutile above anatase, and hcp Co above bcc."], "caution": "Some of these results are doubtful; see the notes after them.", "values": {"electron_phonon_coupling_lambda": 0.71, "lambda_by_the_element_that_moves": {"La": 0.27, "Ni": 0.29, "In": 0.16}, "three_lowest_branches_share_of_lambda_percent": 22, "most_strongly_coupled_share_of_the_zone_that_gives_half_of_lambda_percent": 45, "superconducting_temperature_K": 2.6, "superconducting_temperature_at_other_mu_star_K": {"0.10": 3.5, "0.16": 1.9}, "superconducting_temperature_anisotropic_K": 2.7, "superconducting_temperature_by_mcmillans_formula_K": 2.8, "superconducting_temperature_by_allen_and_dynes_formula_K": 2.9, "superconducting_gap_meV": 0.41, "gap_spread_percent": 25, "london_penetration_depth_nm": 70, "coherence_length_nm": 120, "sommerfeld_coefficient_with_phonon_enhancement_mJ_per_K2_per_mol_of_formula_units": 14, "states_of_both_spins_at_fermi_level_per_eV_per_atom": 0.69, "plasma_energy_eV": 3.7, "root_mean_square_fermi_speed_1e6_m_per_s": 0.41, "coupling_weighted_logarithmic_mean_phonon_energy_meV": 8.6, "coupling_weighted_root_mean_square_phonon_energy_meV": 10, "lambda_times_mean_square_phonon_energy_meV2": 73, "phonon_energy_below_which_half_of_lambda_lies_meV": 8.4, "highest_phonon_energy_meV": 18}, "measured": ["The measured resistivity is 63 μΩ cm, along c, including a residual resistivity of about 16 μΩ cm, at 300 K, by passing current along c, on a single crystal (Maiwald et al., arXiv:2008.06104, 2020).", "The measured electron–phonon coupling is 0.46, by McMillan's formula, from the critical and Debye temperatures, on single crystals (Maiwald et al., arXiv:2008.06104, 2020).", "The measured superconducting critical temperature is 0.89 K, on a single crystal (Maiwald et al., arXiv:2008.06104, 2020).", "The measured Sommerfeld coefficient is 13.01 mJ/K² per mole of formula units, from 1 to 4 K, from the heat capacity, on single crystals (Maiwald et al., arXiv:2008.06104, 2020).", "A measured resistivity includes scattering by defects, and in a magnet by spins.", "The coupling isn't measured directly. It is fitted to a tunnelling spectrum, or worked out from the critical temperature with an assumed Coulomb repulsion.", "A measured coefficient includes the enhancement of the electrons' mass by phonons and by spin fluctuations.", "Measured: Sommerfeld coefficient 2.6 mJ/(K² mol of atoms) (from 1 to 4 K, from the heat capacity, on single crystals).", "Measured: electron–phonon coupling constant 0.46 (single crystal, by McMillan's formula, McMillan equation)."], "structure": {"cell": {"a": 7.615, "c": 3.889}, "sites": [["La", "4g", 0.178, 0.678, 0], ["Ni", "4h", 0.3835, 0.8835, 0.5], ["In", "2b", 0, 0, 0.5]], "relaxed_in": "r²SCAN", "starting_structure": "a calculated one from the Materials Project"}, "ground_state": {"method": "r²SCAN", "program": "dft", "energy_above_hull_meV_per_atom": 16, "magnetic_order": "none"}, "notes_on_the_results": {"notes": ["The anisotropic transition temperature is from equations that let the gap vary over the Fermi surface, and follow the density of states away from the Fermi level. At a quarter of that temperature, the middle 90% of the states at the Fermi level have gaps of 0.36 to 0.46 meV, a spread of 25% of their mean.", "With an eighth of the points on the mesh for the Fermi surface, λ comes out within 1%, and the transition within 0.1 K. The full mesh's density of states is within 3% of the converged one. The phonons' own mesh wasn't refined. At q = (0.5, 0, 0) and q = (0.5, 0, 0.5) in the reciprocal axes of the cell that is given, where a distortion would double the primitive cell, the phonons are merely interpolated, so an instability there could be missed.", "The remaining notes are on the crystal's structure and ground state.", "The crystal lies 16 meV per atom above another structure of this formula, one built by analogy with a form of Sm₂Ni₂In, in space group Cmmm."]}, "run_times": {"this_property": ["r²SCAN single point, 2 runs (10 atoms): 9 s (54 k-points) and 26 s (400 k-points) on 4 vCPUs.", "r²SCAN relaxation (10 atoms, 160 k-points, 4 steps): 15 s on 4 vCPUs (AMD EPYC).", "r²SCAN DFPT electron–phonon coupling with its ground state, Boltzmann resistivity and Eliashberg equations (10 atoms, 216 k-points, 8-point q-mesh, 1,728-point fine k- and q-mesh): 37 min on 60 vCPUs (Intel Xeon).", "Together these used 37 vCPU-hours."]}}